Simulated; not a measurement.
{"formula": "YTa7O19", "space_group": "P-6c2", "property": "Bader charges", "method": {"name": "r²SCAN, with Bader's analysis of the density", "program": "our DFT code", "known_error": "In our tests on over 100 crystals, our DFT code's and VASP's mean charges of an element differed by 0.01 e in the median, and by about 0.3 e at most, in perchlorates, where our DFT code's match a calculation with all the electrons."}, "notes": ["Sites are numbered by element in the order of the structure's list, and are given only where an element's atoms differ by 0.05 e or more.", "A Bader charge is not an oxidation state: in a salt it's usually smaller, and in an alloy it also counts how the atoms share the space.", "Our own script averages the atoms' charges, and gives any maximum of the density on a bond between two like atoms of a non-metal or metalloid to those atoms.", "The values leave out spin–orbit coupling.", "The remaining notes are on the crystal's structure and ground state.", "In a wide-gap oxide of Ti, V, Nb, Ta, Mo or W, the gap in r²SCAN is typically 0 to 15% below the measured edge of absorption, by our tests.", "With spin–orbit coupling a gap in r²SCAN is usually too narrow, so it needn't be nearer the real one than the gap without."], "caution": "The crystal's structure or ground state is in some doubt; see the notes after the results.", "structure": {"cell": {"a": 6.211, "c": 19.904}, "sites": [["Y", "2a", 0, 0, 0], ["Ta", "2c", "1/3", "2/3", 0], ["Ta", "12l", 0.0268, 0.3334, 0.1557], ["O", "4g", 0, 0, 0.1312], ["O", "4h", "1/3", "2/3", 0.1663], ["O", "6k", 0.0447, 0.2899, 0.25], ["O", "12l", 0.0965, 0.378, 0.0559], ["O", "12l", 0.4205, 0.087, 0.6533]], "relaxed_in": "r²SCAN", "starting_structure": "a calculated one from the Materials Project"}, "values": {"mean_charges_e": {"Y": 2.34, "Ta": 3.08, "O": -1.26}, "charges_of_unlike_sites_e": {"O1": -1.31, "O2": -1.26, "O3": -1.18, "O4": -1.3, "O5": -1.23}, "mean_basin_volumes_Å3": {"Y": 13.4, "Ta": 8.9, "O": 13.2}}, "ground_state": {"method": "r²SCAN", "program": "our DFT code", "energy_above_hull_meV_per_atom": 0, "magnetic_order": "none"}, "notes_on_the_results": {"notes": ["The remaining notes are on the crystal's structure and ground state.", "The ground state's band edges weren't searched for again with spin–orbit coupling, so its gap with that may be too wide."]}, "run_times": {"this_property": ["Our DFT code, r²SCAN single point with Bader charges (54 atoms, 72 k-points): 41 s on 16 vCPUs (AMD EPYC)."]}}